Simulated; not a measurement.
{"formula": "BaAgScSe3", "space_group": "P2_1/m", "property": "self-trapping of a carrier as a small polaron", "of": {"carrier": "hole"}, "method": {"name": "r²SCAN+rVV10 supercell at one k-point, searched from several distortions in PBEsol, with the carrier's self-interaction avoided by taking its energy from an orbital of the distorted, neutral cell and its forces from a run with a twentieth of it", "program": "VASP 6.6.1, with our DFT code for the permittivities", "known_error": "In 34 cases in oxides and halides, of which only three were free holes, it agreed with measurement on whether a carrier traps itself."}, "notes": ["A starting distortion around a single atom was calculated for Se and Ag, and for no other element.", "Only a few of the crystal's bonds and sites were distorted, so a trap elsewhere isn't ruled out.", "The remaining notes are on the crystal's structure and ground state.", "r²SCAN+rVV10 puts Cu's and Ag's filled d levels too high, so such a compound's gap is typically 0.6 to 1.1 eV too narrow, and can close."], "caution": "Some of these results are doubtful; see the notes after them.", "values": {"trapping_energy_eV": 0.0}, "structure": {"cell": {"a": 8.223, "b": 4.133, "c": 9.457, "beta": 107.6}, "sites": [["Ag", "2e", 0.0871, 0.25, 0.0933], ["Ba", "2e", 0.2249, 0.25, 0.7607], ["Sc", "2e", 0.6813, 0.25, 0.6533], ["Se", "2e", 0.1038, 0.25, 0.3732], ["Se", "2e", 0.544, 0.25, 0.3568], ["Se", "2e", 0.7278, 0.25, 0.9533]], "relaxed_in": "r²SCAN+rVV10", "starting_structure": "a calculated one from the Alexandria database"}, "ground_state": {"method": "r²SCAN+rVV10", "program": "our DFT code", "energy_above_hull_meV_per_atom": 0, "magnetic_order": "none"}, "notes_on_the_results": {"notes": ["The supercell has 48 atoms, and its images lie 10.5 Å apart. In that cell, at one mean-value k-point, away from Γ, VASP relaxed six starting distortions with PBEsol, in which none bound the hole, and then the likeliest of them with r²SCAN+rVV10. In r²SCAN+rVV10, at that k-point, the undistorted cell's highest filled orbital is 64% on Se and 29% on Ag, counting only what lies within spheres about the atoms.", "No self-trapped hole was found. From the likeliest starting structure it spread too far to count as localised in both functionals, even when the forces that it exerts on the atoms were artificially increased. So the trapping energy is given as 0. A large polaron, wider than the cell, isn't ruled out.", "Another form of this crystal is 4 meV per atom lower, so this one may be unstable to a distortion that this supercell can't hold."]}, "run_times": {"this_property": ["Our DFT code, r²SCAN single point, 2 runs (12 atoms): 12 s (36 k-points) and 22 s (120 k-points) on 4 vCPUs (AMD EPYC).", "Our DFT code, r²SCAN single point with band energies (12 atoms, 80 k-points, bands at 141 k-points): 20 s on 16 vCPUs (AMD EPYC).", "Our DFT code, r²SCAN single point with band energies (12 atoms, 80 k-points, bands at 21 k-points): 25 s on 4 vCPUs (AMD EPYC).", "Our DFT code, r²SCAN DFPT Γ-point phonons, permittivity and Born charges with their ground state (12 atoms, 80 k-points, further k-points of its own for the field's response): 2.4 min on 16 vCPUs (AMD EPYC).", "pydefect, finite-size charge corrections, 2 runs: 2 to 3 s each on 4 vCPUs (AMD EPYC)."]}}